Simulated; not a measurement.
{"formula": "In5GaF8", "space_group": "I-4", "property": "Seebeck coefficient against doping and temperature", "of": {"carriers": "holes"}, "method": {"name": "Boltzmann equation at a constant relaxation time, on r²SCAN's bands with spin–orbit coupling", "program": "The DFT code and BoltzTraP2 26.3.1", "known_error": "In our only tests with gaps over 1 eV in r²SCAN, on three oxides and TiCoSb, whose gaps reach 2.2 eV, it fell short of all 14 measured coefficients, typically by a third."}, "notes": ["BoltzTraP2 interpolated the bands from 183 k-points that symmetry leaves distinct, and misses further points near the edges by about 2 meV.", "Each mass is that of one parabolic band with as many holes and the same conductivity or Seebeck coefficient.", "The values without an axis are for grains of all orientations side by side.", "While one sign of carrier conducts, the coefficient depends on how the relaxation time changes with energy, and not on its length. The second set of values has scattering in proportion to the density of states, which in doped crystals missed measurements by more, nearly always falling short, and sometimes had the wrong sign.", "Doping only moves the Fermi level in the static crystal's bands, which is crude at 10²¹ per cm³. Phonon drag and polarons are left out, and whether the crystal can be so doped or so heated isn't calculated.", "The remaining notes are on the crystal's structure and ground state.", "The gap of a halide in r²SCAN is typically 25 to 35% too narrow, by our tests."], "caution": "Some of these results are doubtful; see the notes after them.", "structure": {"cell": {"a": 7.323, "c": 10.393}, "sites": [["In", "2a", 0, 0, 0], ["In", "8g", 0.0167, 0.2429, 0.6229], ["Ga", "2c", 0, 0.5, 0.25], ["F", "8g", 0.0144, 0.3103, 0.8444], ["F", "8g", 0.0713, 0.313, 0.1532]], "relaxed_in": "r²SCAN", "starting_structure": "a calculated one from the Alexandria database"}, "values": {"net_doping_per_cm3": [1e+18, 1e+19, 1e+20, 1e+21], "seebeck_coefficient_microvolt_per_K": {"300 K": [756, 558, 360, 168], "600 K": [817, 618, 420, 222], "900 K": [847, 649, 450, 252]}, "seebeck_coefficient_with_scattering_by_density_of_states_microvolt_per_K": {"300 K": [698, 500, 303, 124], "600 K": [818, 620, 423, 236], "900 K": [902, 703, 506, 315]}, "seebeck_coefficient_by_axis_microvolt_per_K": {"a": {"300 K": [755, 557, 359, 166], "600 K": [809, 611, 412, 213], "900 K": [836, 638, 439, 240]}, "c": {"300 K": [768, 570, 373, 192], "600 K": [869, 671, 473, 279], "900 K": [903, 705, 506, 308]}}, "conductivity_over_relaxation_time_1e18_per_ohm_m_s": {"300 K": [0.0065, 0.065, 0.64, 5.5], "600 K": [0.0039, 0.039, 0.38, 3.5], "900 K": [0.003, 0.03, 0.29, 2.8]}, "conductivity_over_relaxation_time_by_axis_1e18_per_ohm_m_s": {"a": {"300 K": [0.0089, 0.088, 0.87, 7.4], "600 K": [0.0051, 0.051, 0.5, 4.6], "900 K": [0.0037, 0.037, 0.37, 3.5]}, "c": {"300 K": [0.0019, 0.019, 0.19, 1.6], "600 K": [0.0015, 0.015, 0.15, 1.4], "900 K": [0.0015, 0.015, 0.15, 1.5]}}, "fermi_level_below_the_valence_band_top_eV": {"300 K": [-0.17, -0.11, -0.05, 0.01], "600 K": [-0.4, -0.29, -0.17, -0.04], "900 K": [-0.65, -0.47, -0.29, -0.1]}, "conductivity_mass_in_electron_masses": {"300 K": [4.3, 4.3, 4.4, 5.1], "600 K": [7.3, 7.3, 7.3, 7.9], "900 K": [9.5, 9.5, 9.6, 10]}, "seebeck_mass_in_electron_masses": {"300 K": [7.7, 7.7, 7.6, 7.2], "600 K": [6.1, 6.1, 6.1, 5.8], "900 K": [5.2, 5.2, 5.1, 4.9]}, "highest_power_factor_over_relaxation_time_1e10_W_per_m_K2_s": {"300 K": 16, "600 K": 17, "900 K": 18}, "doping_at_that_power_factor_per_cm3": {"300 K": 8e+20, "600 K": 1e+21, "900 K": 1e+21}, "seebeck_coefficient_at_that_power_factor_microvolt_per_K": {"300 K": 187, "600 K": 222, "900 K": 252}, "gap_of_these_bands_eV": 2.61}, "ground_state": {"method": "r²SCAN", "program": "dft", "energy_above_hull_meV_per_atom": 87, "magnetic_order": "none"}, "notes_on_the_results": {"notes": ["The bands have a gap of 2.61 eV, against a gap of 2.62 eV without spin–orbit coupling.", "Within 0.3 eV of their top, the valence bands have maxima at a point near k = (0.67, 0.17, 0) (4 valleys), at Γ (one valley, 0.08 eV lower) and at Γ (one valley, 0.16 eV lower). Here k is in the reciprocal axes of the conventional cell. Valleys with a barrier of under 15 meV between them count as one.", "The highest power factor is sought among the dopings of 10¹⁷ to 10²¹ per cm³ that give the coefficient the carriers' own sign, and leave the Fermi level within 0.5 eV of the gap. At 600 and 900 K it is still rising at one of those limits."]}, "run_times": {"this_property": ["r²SCAN+SOC single point with band energies, 3 runs (14 atoms, 4×4×4 k-mesh): from 26 s (bands at 21 k-points) to 89 s (bands at 149 k-points) on 16 vCPUs (Intel Xeon), summing to 2.7 min.", "BoltzTraP2, band interpolation and Boltzmann transport (14 atoms, 16 bands, 183 irreducible k-points): 5 s on 4 vCPUs (AMD EPYC).", "BoltzTraP2, band interpolation and search for valleys (14 atoms, 16 bands, 183 irreducible k-points): 4 s on 4 vCPUs (AMD EPYC).", "Together these used 43 vCPU-minutes."]}}